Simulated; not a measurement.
{"formula": "SrAgSF", "space_group": "P4/nmm", "property": "point defect", "of": {"defect": "Cd on Ag's site"}, "method": {"name": "HSE06 supercell at one k-point, with the atoms held where r²SCAN left them after a search in PBEsol, and corrected for its size", "program": "VASP 6.6.1, with our DFT code for the band gap and the permittivities, and pydefect 0.10.1 for the correction", "known_error": "Twenty donors' levels were 0.13 eV from measured ones on average, but the eight deeper than 0.1 eV were 0.3 off and the worst 1.2."}, "notes": ["Charges from +1 to −1 were calculated, in a supercell of 64 atoms whose images lie 11.5 Å apart. There, at one mean-value k-point, away from Γ, VASP relaxed eleven defect structures with PBEsol, and then, with r²SCAN, the best at each charge that the defect held. A relaxation stops, often at its first step in the second functional, once it is predicted to gain under 4 meV more in the first or 8 meV in the second, and that gain is counted. One that runs out of steps may have up to 50 meV left. The size correction (after Kumagai and Oba) uses a static permittivity of 11 to 26 by axis.", "Only the nearest neighbours are listed, so longer bonds may be left out.", "The remaining notes are on the crystal's structure and ground state.", "r²SCAN puts Cu's and Ag's filled d levels too high, so such a compound's gap is typically 0.6 to 1.1 eV too narrow, and can close."], "caution": "Some of these results are doubtful; see the notes after them.", "structure": {"origin_choice": 2, "cell": {"a": 4.066, "c": 9.117}, "sites": [["Ag", "2a", 0.75, 0.25, 0], ["Sr", "2c", 0.25, 0.25, 0.345], ["S", "2c", 0.25, 0.25, 0.8067], ["F", "2b", 0.75, 0.25, 0.5]], "relaxed_in": "r²SCAN", "starting_structure": "a calculated one from the Materials Project"}, "values": {"host_band_gap_eV": 2.32, "stable_charges": [1, 0], "further_charges_may_be_stable": true, "transition_levels": [{"charges": "+1/0", "above_valence_band_eV": null, "below_conduction_band_eV": null}]}, "ground_state": {"method": "r²SCAN", "program": "our DFT code", "energy_above_hull_meV_per_atom": 0, "magnetic_order": "none"}, "notes_on_the_results": {"notes": ["The perfect crystal gains by a distortion that a defect or a carrier set off in another calculation, so it is probably unstable at 0 K, and these numbers are for the undistorted form.", "VASP then ran HSE06 on three of the defect's structures and on the perfect cell, with the atoms held. Those are the states that were stable in r²SCAN or might become so, and the hybrid hasn't tested any other charge. The valence-band top is the perfect cell's highest level, moved by r²SCAN's step from its k-point to the true top, and the gap of 2.3 eV is HSE06's by our DFT code.", "As the Fermi level rises through the gap, the defect's charge goes from +1 to 0. (+1/0) isn't settled: at a charge of 0, the search for a trapped electron found only one that has at most a quarter of its orbital on any one atom, and whose depth this method can't give. It isn't known whether the defect can turn negative.", "Counting from the valence-band top, the study from r²SCAN's energies, in the same gap, has (+1/0) not settled.", "At a charge of +1, it has 4 S at 2.59 Å and 4 Ag at 2.96 Å, where Ag had 4 S at 2.69 Å and 4 Ag at 2.88 Å.", "These further numbers aren't settled. By HSE06's own states, at +1, 0 and −1, (+1/0) lies 0.21 eV inside the conduction band. The energy of an electron in a wide orbital depends on the cell. At its one k-point, the perfect crystal's lowest empty level lies 0.53 eV above the conduction-band bottom, and the electron gains up to 0.11 eV by exchange with itself.", "Another form of this crystal is 3 meV per atom lower, so this one may be unstable to a distortion that this supercell can't hold."]}, "run_times": {"this_property": ["Our DFT code, r²SCAN single point (8 atoms, 64 k-points): 5 s on 4 vCPUs (AMD EPYC).", "Our DFT code, HSE06 single point (8 atoms, 64 k-points): 16 s on 16 vCPUs (AMD EPYC).", "Our DFT code, r²SCAN single point with band energies (8 atoms, 128 k-points, bands at 4 k-points): 7 s on 4 vCPUs (AMD EPYC).", "Our DFT code, r²SCAN DFPT Γ-point phonons, permittivity and Born charges with their ground state (8 atoms, 100 k-points, further k-points of its own for the field's response): 27 s on 16 vCPUs (AMD EPYC).", "Our DFT code, r²SCAN DFPT Γ-point phonons with their ground state (8 atoms, 384 k-points): 41 s on 16 vCPUs (AMD EPYC).", "pydefect, finite-size charge corrections, 16 runs: 2 to 4 s each on 4 vCPUs, summing to 40 s.", "Its runs, timed or not, include those on the perfect crystal, and the semilocal search for the defect's structures."]}}